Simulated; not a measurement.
{"property": "migration barrier of a dopant or an impurity", "host": "BN", "host_structure": "hexagonal", "guest": "Ni", "defect": "interstitial Ni", "charge": 0, "unpaired_electrons": 0, "choice_of_charge": "A rough first look in r²SCAN tried the charges +2, +1 and 0. This one was taken as the lowest of those over part of the gap. It needn't be the stable one at a given Fermi level.", "definition": "The highest point of the lowest path that was found on which the guest can travel without end in at least one direction, counted from the defect's lowest form (a form is a relaxed local minimum), at a fixed charge and spin. As for diffusion in equilibrium, the path needn't pass through that form, though a guest that starts there has to get out of it first. The guest may take a host atom's site while that atom stays beside it (within 3.3 Å for the lowest form, unless the path has a lower one, and about 4.7 Å on the way, or 0.3 Å more in the larger cell). It leaves out the energy to form the defect, and any trapping at others.", "method": "Plane-wave PAW DFT in our DFT code, on the host's measured lattice (Wyckoff, Crystal Structures, volume 1, 1963), with the supercell fixed and all atoms free, but for one far atom in each layer, whose two coordinates along the layer were fixed to keep the layers in register. Forms were relaxed from many starts and joined by climbing-image elastic bands, in r²SCAN at 420 eV, in 128 sites with one mean-value k-point. The search then went on from its low forms and hops in 432 sites with the Γ point. In all it took 44 relaxations and 53 bands in r²SCAN. r²SCAN's barrier is from single points on the deciding structures, at 520 eV with one mean-value k-point. HSE06's adds to each of those the change from r²SCAN to HSE06 in the 128-site cell, where both relaxed the forms and the bands. HSE06 had no search of its own. The barrier has no spin polarisation. Single points at 420 eV, with the searches' k-points, then tested the lowest form and the highest saddle against r²SCAN's triplet and, if that lay under 2.5 eV above, against a start with opposite spins. Warnings about magnetism can come from those. There is no zero-point, thermal, spin–orbit or added dispersion term.", "known_errors": "Against measured barriers of interstitials, r²SCAN missed 13 in covalent semiconductors, mostly silicon, by 0.11 eV on average (at worst 0.75 too low); 5 of H, Li and He in TiO₂, SnO₂ and In₂O₃ by 0.42 eV on average (at worst 1.15 too low); and 10 loosely measured ones, most in nitrides, by 0.43 eV on average (at worst 1.15 too low). HSE06 did about as well. None was of a halogen or in HfO₂, ZrO₂ or Al₂O₃, and a measured barrier can include trapping or be along a harder direction. The search can miss a lower form or path. A second one, with other random starts and twice the effort, moved 3 of 97 barriers by over 0.1 eV. VASP, on the same structures, came within 0.02 eV of 18 r²SCAN barriers of closed-shell defects in hosts with a gap, on average, and 0.11 at worst.", "migration_barrier_eV": {"r2SCAN": 0.03, "HSE06": 0.01}, "r2SCAN_barrier_is_for_travel": "within the (0 0 1) plane", "directions": {"about": "These are r²SCAN's as relaxed, and those by extent count from form A. Directions and planes are in the conventional cell, and stand for their equivalents, which together may span more dimensions than one path does. All but the lowest had a lighter search, and so are upper bounds.", "r2SCAN_barriers_by_extent_of_travel_eV": {"within the (0 0 1) plane": 0.03}}, "path": {"about": "Structures and energies here are r²SCAN's as relaxed, before the final single points, and energies count from form A. A letter stands for all of a form's copies by symmetry, and a hop may be taken either way. Up to five of the lowest forms are listed, with those on the path. Other atoms than those named may lie well off their sites.", "forms": {"A": {"r2SCAN_energy_eV": 0.0, "is": "Ni between the sites. Nearest to the guest are 2 N at 1.95 to 2.00 Å, 2 B at 2.02 to 2.04 Å and 1 B at 2.36 Å."}}, "hops": [{"hop": 1, "between": ["A", "A"], "largest_moves": "Ni by 0.8 Å", "r2SCAN_energies_along_it_eV": [0.01, 0.01, 0.03, 0.01, 0.01], "is_the_highest": true}, {"hop": 2, "between": ["A", "A"], "largest_moves": "Ni by 0.7 Å", "r2SCAN_energies_along_it_eV": [0.01, 0.0, 0.0, 0.0, 0.01]}], "a_sequence_of_hops_that_repeats": [1, 2], "at_the_highest_saddle": "Nearest to the guest are 2 N at 1.93 Å and 2 B at 2.06 Å."}, "r2SCAN_as_relaxed_by_sites_in_the_supercell_eV": {"128": 0.04, "432": 0.03, "128, for the larger cell's form and saddle": 0.04}, "structures": {"about": "The cells are the host's measured ones. The atoms are those within 4.5 Å of the guest, in Å from it, as r²SCAN relaxed them. The saddle needn't lie beside the lowest form.", "space_group": "P6_3/mmc (194)", "conventional_cell_ang": [[2.504, 0.0, 0.0], [-1.252, 2.169, 0.0], [0.0, 0.0, 6.661]], "supercell_ang": [[15.024, 0.0, 0.0], [-7.512, 13.011, 0.0], [0.0, 0.0, 19.983]], "lowest_form": ["Ni 0.00 0.00 0.00", "N -0.73 -0.05 1.81", "N 0.48 -0.76 -1.79", "B -0.81 -0.05 -1.84", "B 0.54 -0.81 1.79", "B -0.73 1.41 1.74", "B 1.74 -0.04 -1.73", "N -0.78 1.41 -1.86", "N 1.78 -0.06 1.88", "B -2.00 -0.79 1.71", "B 0.48 2.13 -1.80", "B 0.48 -2.22 -1.70", "N 0.52 2.12 1.82", "N 1.74 1.41 -1.79", "B 1.78 1.39 1.83", "N -2.05 -0.78 -1.92", "N 0.52 -2.26 1.87", "N -1.99 2.12 1.69", "B -2.03 2.13 -1.79", "N -1.99 -2.23 1.72", "N -0.77 -2.94 -1.73", "N 2.99 -0.77 -1.67", "B -2.03 -2.22 -1.80", "B -0.73 -2.96 1.78", "B 3.03 -0.78 1.81", "N -3.24 -0.06 1.66", "B -3.29 -0.05 -1.83", "N 1.73 -2.93 -1.65", "B 1.77 -2.96 1.81", "B -3.24 1.39 1.67", "N -3.28 1.40 -1.78", "N 0.48 3.57 -1.73", "B 0.52 3.56 1.75", "B 2.99 2.13 -1.72", "B 2.99 -2.21 -1.65", "N 3.02 2.11 1.76", "N 3.02 -2.23 1.78", "B -1.99 3.56 1.69", "N -2.02 3.57 -1.73"], "highest_saddle": ["Ni 0.00 0.00 0.00", "N -0.59 -0.34 1.81", "N 0.59 0.34 -1.81", "B 0.69 0.40 1.90", "B -0.69 -0.40 -1.90", "B -0.59 -1.80 1.71", "B 1.86 -0.39 -1.71", "B -1.86 0.39 1.71", "B 0.59 1.80 -1.71", "N 1.93 -0.35 1.95", "N -0.66 -1.85 -1.95", "N -1.93 0.35 -1.95", "N 0.66 1.85 1.95", "N 0.66 -2.52 1.77", "N 1.85 -1.83 -1.78", "N -1.85 1.83 1.77", "N -0.66 2.52 -1.78", "B 0.60 -2.55 -1.84", "B 1.91 -1.80 1.84", "B -1.91 1.80 -1.84", "B -0.60 2.56 1.84", "N -1.85 -2.51 1.65", "N 3.10 0.34 -1.65", "N -3.10 -0.34 1.65", "N 1.85 2.51 -1.65", "B -1.91 -2.56 -1.86", "B 3.17 0.37 1.86", "B -3.17 -0.37 -1.86", "B 1.91 2.56 1.86", "B -3.10 -1.79 1.64", "B 3.10 1.79 -1.64", "N -3.16 -1.82 -1.83", "N 3.16 1.82 1.83", "B 0.65 -3.96 1.71", "B 3.11 -2.55 -1.71", "B -3.11 2.55 1.71", "B -0.65 3.97 -1.71", "N 0.60 -4.00 -1.76", "N 3.16 -2.52 1.76", "N -3.16 2.52 -1.76", "N -0.60 4.00 1.76"]}, "warnings_in_any_run_including_those_set_aside": {"cutoff_below_recommended": "The cutoff of 420 eV is below the recommended 500 eV.", "neb_end_point": "The last end point has a residual force of 0.374 eV/Å, so the barrier from this end point is underestimated.", "barrier_in_doubt": "The path is highest at an end point, so it has no barrier, to the accuracy of force_tolerance.", "neb_electronic_states": "The barrier may be based on energies from two different electronic states.", "lost_moment": "An atom or the cell lost its initial magnetic moment."}, "run_times": ["a first look at one charge, with several r²SCAN relaxations side by side, in our DFT code (129 atoms): 271 s on 16 vCPUs (AMD EPYC).", "a stretch of the search, which is many r²SCAN relaxations and elastic bands, in our DFT code, 2 runs (129 to 433 atoms): 2,084 to 4,335 s each on 16 vCPUs (AMD EPYC).", "r²SCAN single point, in our DFT code, 2 runs (129 atoms): 22 to 23 s each on 16 vCPUs (AMD EPYC).", "r²SCAN single point, at the higher cutoff and on the finer mesh, in our DFT code, 3 runs (433 atoms): 89 to 125 s each on 16 vCPUs (AMD EPYC).", "relaxations in r²SCAN and then in HSE06, in our DFT code (129 atoms): 108 s on 16 vCPUs (AMD EPYC).", "elastic bands in r²SCAN and then in HSE06, with their ends' relaxations, in our DFT code, 2 runs (129 atoms): 325 to 361 s each on 16 vCPUs (AMD EPYC).", "HSE06 single point, in our DFT code (129 atoms): 51 s on 16 vCPUs (AMD EPYC).", "r²SCAN single points that test a closed shell against spin-polarised states, in our DFT code, 2 runs (129 to 433 atoms): 64 to 339 s each on 16 vCPUs (AMD EPYC).", "r²SCAN and HSE06 single points that test a closed shell against spin-polarised states, in our DFT code (129 atoms): 331 s on 16 vCPUs (Intel Xeon)."]}